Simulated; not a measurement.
{"formula": "GaPaS4", "space_group": "I4_1/amd", "property": "effective masses", "method": {"name": "r²SCAN without spin–orbit coupling or phonons, as the bare bands' conductivity masses, averaged over each edge's carriers at 300 K", "program": "The DFT code and BoltzTraP2 26.3.1", "known_error": "We have no test on f bands, whose masses depend strongly on the functional."}, "notes": ["A carrier's mass is the harmonic mean over directions.", "The distance to the next band is the least at one k-point, among the states within 0.1 eV of the edge.", "In reality an actinide's 5f bands are much changed by spin–orbit coupling and by correlation, which are left out, so the figures for any edge that is made of them are only a rough guide.", "Coordinates of k are in the reciprocal axes of the conventional cell.", "The remaining notes are on the crystal's structure and ground state.", "Few compounds of Pa have been made, so a missing competing phase is likelier than usual.", "The gap in r²SCAN is typically 20 to 30% too narrow, by our tests."], "caution": "Some of these results are doubtful; see the notes after them.", "values": {"electron_mass_mₑ": 1.1, "electron_masses_by_direction_mₑ": {"in the ab plane": 3.1, "along c": 0.5}, "electron_density_of_states_mass_mₑ": 2.7, "effective_density_of_conduction_states_at_300_K_per_cm3": 1.1e+20, "conduction_bottom_at": "near k = (0, 0, 0.64)", "distance_to_the_next_conduction_band_eV": 0.19, "hole_mass_mₑ": 1.0, "hole_masses_by_direction_mₑ": {"in the ab plane": 1.1, "along c": 0.84}, "hole_density_of_states_mass_mₑ": 1.6, "effective_density_of_valence_states_at_300_K_per_cm3": 5.2e+19, "valence_top_at": "near k = (0, 0, 0.32)", "distance_to_the_next_valence_band_eV": 0.1}, "structure": {"origin_choice": 2, "cell": {"a": 8.546, "c": 7.909}, "sites": [["Ga", "4a", 0, 0.75, 0.125], ["Pa", "4b", 0, 0.25, 0.375], ["S", "16h", 0, 0.0655, 0.6717]], "relaxed_in": "r²SCAN", "starting_structure": "a calculated one from the Alexandria database"}, "ground_state": {"method": "r²SCAN", "program": "dft", "energy_above_hull_meV_per_atom": 64, "magnetic_order": "none"}, "notes_on_the_results": {"notes": ["HSE06 puts the conduction bottom at Γ, so the electrons' masses may differ from these."]}, "run_times": {"this_property": ["r²SCAN single point with band energies, 2 runs (12 atoms, 32 k-points): 12 s (bands at 1 k-point) and 20 s (bands at 27 k-points) on 4 vCPUs (Intel Xeon).", "r²SCAN single point with band energies, 5 runs (12 atoms, 32 k-points): from 8 s (bands at 134 k-points) to 29 s (bands at 320 k-points) on 16 vCPUs (Intel Xeon), summing to 94 s.", "BoltzTraP2, band interpolation and Boltzmann transport (12 atoms, 11 bands, 525 irreducible k-points): 13 s on 4 vCPUs (AMD EPYC).", "Together these used 28 vCPU-minutes."]}}